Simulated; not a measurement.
{"formula": "BaMg3TiN4", "space_group": "Cm", "property": "point defect", "of": {"defect": "Li on Mg's site", "site": ["Mg", "2a", 0.1848, 0, 0.5553]}, "method": {"name": "r²SCAN supercell at one k-point, searched from several starting structures in PBEsol, corrected for its size, and set against HSE06's band edges", "program": "VASP 6.6.1, with our DFT code for the band edges and the permittivity, and pydefect 0.10.1 for the correction", "known_error": "Twenty-four acceptors' levels were 0.26 eV from measured ones on average, and mostly too deep; formation energies were 0.5 eV off for Schottky and Frenkel pairs, nearly all in halides, and a like calculation of neutral oxygen vacancies was 0.8 eV off."}, "notes": ["Charges from +1 to −1 were calculated, in a supercell of 72 atoms whose images lie 11.0 Å apart. There, at one mean-value k-point, away from Γ, VASP relaxed twelve defect structures with PBEsol, and then, with r²SCAN, the best at each charge that the defect held. A relaxation stops, often at its first step in the second functional, once it is predicted to gain under 4 meV more in the first or 8 meV in the second, and that gain is counted. One that runs out of steps may have up to 50 meV left. The size correction (after Kumagai and Oba) uses a static permittivity of 14.8 to 17.2 by axis. Of three sites it is on the one that is lowest at a charge of −1, by 0.09 and 0.25 eV in PBEsol. Its other charges were started only there, and on another site its levels may differ.", "The remaining notes are on the crystal's structure and ground state.", "The gap in r²SCAN is typically 20 to 30% too narrow, by our tests."], "caution": "Some of these results are doubtful; see the notes after them.", "values": {"host_band_gap_eV": 3.33, "stable_charges": [0, -1], "transition_levels": [{"charges": "0/-1", "above_valence_band_eV": 0.73, "below_conduction_band_eV": 2.6}], "formation_energy_with_fermi_level_at_valence_band_top_eV": {"0": 1.69, "-1": 2.42}, "formation_energy_with_fermi_level_in_mid_gap_eV": 0.75, "growth_for_these_energies": {"favours_the_defect": "most", "chemical_potentials_from_elements_at_0_K_eV": {"Li": -0.48, "Mg": -0.88}, "in_equilibrium_with": ["N₂ gas at 1000 K and 1 bar", "solid Ba₅Ti₂N₆ from the Materials Project", "solid Li₅TiN₃ from the Materials Project"]}, "unpaired_electrons": {"0": 1, "-1": 0}, "capture_of_a_carrier": {"charge_before": 0, "captures": "electron", "zero_phonon_line_eV": 2.6, "relaxation_energy_eV": 0.53, "mean_phonon_energy_meV": 55, "huang_rhys_factor": 9.6, "classical_barrier_to_nonradiative_capture_eV": 2.04, "emission_peak_if_radiative_eV": 2.07, "emission_width_at_300_K_eV": 0.45}}, "structure": {"cell": {"a": 11.807, "b": 3.516, "c": 8.434, "beta": 134.28}, "sites": [["Ba", "2a", 0, 0, 0], ["Mg", "2a", 0.1848, 0, 0.5553], ["Mg", "2a", 0.3748, 0, 0.1948], ["Mg", "2a", 0.651, 0, 0.8303], ["Ti", "2a", 0.8204, 0, 0.4572], ["N", "2a", 0.2541, 0, 0.8546], ["N", "2a", 0.4044, 0, 0.6183], ["N", "2a", 0.62, 0, 0.3696], ["N", "2a", 0.7781, 0, 0.1967]], "relaxed_in": "r²SCAN", "starting_structure": "a calculated one, made by putting other elements into a structure from the Materials Project or the Crystallography Open Database and relaxing it with the learned potential PET-OMat"}, "ground_state": {"method": "r²SCAN", "program": "our DFT code", "energy_above_hull_meV_per_atom": 0, "magnetic_order": "none"}, "notes_on_the_results": {"notes": ["Aligned by the mean electrostatic potential, HSE06's valence-band top lies 0.51 eV below r²SCAN's, and its conduction-band bottom 0.21 eV above r²SCAN's, whose gap is 2.61 eV with the supercell's settings. Unless it is said below, a deep level stays put while those edges move, so its depth changes by that edge's shift.", "At a charge of −1, it has 4 N at 2.08 to 2.24 Å, where Mg had 4 N at 2.04 to 2.25 Å. At a charge of 0, with one unpaired electron and 70% of the atoms' spin on one N, it has 4 N at 2.13 to 2.24 Å, where Mg had 4 N at 2.04 to 2.25 Å.", "At a charge of 0 the defect can capture an electron from the conduction-band bottom, which frees 2.60 eV. The atoms then move, by 1.8 amu^½ Å in mass-weighted distance, and give 0.53 eV to phonons, so the emission peaks at 2.07 eV. Of that relaxation, 0.19 eV is the correction for the cell's size, mostly for the ions' polarisation beyond it. The motion and its forces are only those within the cell. By the forces that set off that motion, the phonons' mean energy is 55 meV, and so the Huang–Rhys factor is 9.6. That makes the band 0.40 eV wide at half its height in the cold, and 0.45 eV at 300 K. The two states' parabolas cross 2.0 eV up, which is the classical barrier to capture without light. Any error in HSE06's gap passes into these energies. Stiff modes rule the phonons' mean energy, so the Huang–Rhys factor is a lower bound. In our tests in GaN, this method's emission peaks were 0.15 to 0.9 eV too low.", "With the Fermi level at the valence-band top, the formation energy is 3.43 eV at a charge of +1. By these runs that charge is never stable, and in a larger cell the defect may not keep it.", "N₂ is taken as no richer than at 1000 K and 1 bar, and all else is at 0 K. With the Fermi level less than 0.91 eV below the conduction-band bottom its energy is below zero, so it would form until it had pushed the Fermi level back.", "Only the nearest neighbours are listed, so longer bonds may be left out. HSE06 often makes so wide a gap too narrow, by a few tenths of an eV or, in the widest, by over 2 eV, so levels may lie further from one edge or both than is given, and one just inside the true gap may be missed. The edges' error also passes into the formation energies of charged states, and of those with a shallow or localised carrier."]}, "run_times": {"this_property": ["Our DFT code, r²SCAN single point (9 atoms, 81 k-points): 16 s on 4 vCPUs (Intel Xeon).", "Our DFT code, HSE06 single point with band energies (9 atoms, 81 k-points, bands at 8 k-points): 83 s on 16 vCPUs (AMD EPYC).", "Our DFT code, r²SCAN single point with band energies (9 atoms, 192 k-points, bands at 4 k-points): 18 s on 4 vCPUs (Intel Xeon).", "Our DFT code, r²SCAN DFPT Γ-point phonons, permittivity and Born charges with their ground state (9 atoms, 144 k-points, further k-points of its own for the field's response): 22 s on 16 vCPUs (AMD EPYC).", "pydefect, finite-size charge corrections, 18 runs: 2 to 3 s each on 4 vCPUs (AMD EPYC), summing to 40 s.", "Its runs, timed or not, include those on the perfect crystal, and any on an element, but not those behind its hull of competing phases."]}}